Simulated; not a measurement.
{"material": "amorphous B₅₀Si₅₀ oxynitride with 23% N", "family": "silicate glasses and oxynitrides", "design": {"base": "B", "second": "Si", "second_percent": 50, "third": null, "third_percent": 0, "fourth": null, "fourth_percent": 0, "nitrogen": 23}, "nominal_atomic_percent": {"B": 19.46, "N": 14.05, "O": 47.03, "Si": 19.46}, "method": "One cell of this glass, which learned potentials quenched from the melt and DFT then relaxed. One cell's values scatter about the glass's. Springs kept the hot anions from pairing. So fast a quench leaves more disorder than a real glass has, and the composition may really crystallise or unmix. VASP then calculated the cells in r²SCAN+rVV10 at one k-point, without spin. A cell counts as relaxed if no force is over 0.15 eV/Å. A learned potential proposes how the ions follow a strain or a field, and directions in which it slides are pinned. That can leave one cell's modulus a fifth too high. The moduli are Voigt's averages, an upper bound. Neighbours are counted within 1.32 times the cation's usual distance to its three nearest anions, and their means are over the cations. The mean bond length averages each kind of bond's median. The formation energy is from the elements' crystals and molecules, whose runs had their own cutoff and k-meshes, with no correction. The electrons' responses are plain r²SCAN's. The spectrum is of independent electrons on a finer mesh, with the empty bands raised by HSE06's shift. Tauc's line is fitted where α is 30,000 to 200,000 per cm, and no gap is given where it ends well below the cells' lowest transitions. The index is at 633 nm, from ε∞ in a finite field, with that spectrum's dispersion.", "check_against_measurements": {"summary": "Against measurements on dense films and bulk glasses of oxides and oxynitrides, this method's mean error, and its root-mean-square error in a change, were: density 1% low and 5% (45 cases); Young's modulus 18% low and 21% (29 cases); index 1% high and 3% (34 cases); dielectric constant κ 3% low and 37% (76 cases); Tauc gap 13% low and 23% (31 cases, and 1 with no value). Over amorphous materials of all sorts, they were 1% high and 2% for 50 bond lengths, and 1% high and 13% for 53 coordination numbers. No formation energy or thermal conductivity was compared.", "properties": {"density": {"bar": "met", "least_change_taken_as_resolved": "12%"}, "Young's modulus": {"bar": "missed, with an error in a change of 21% (23% among films), against a bar of 11% and 64% for predicting no change", "least_change_taken_as_resolved": "26%"}, "refractive index": {"bar": "missed, with an error in a change of 4.1% among films, against a bar of 3.5% and 19% for predicting no change", "least_change_taken_as_resolved": "7%"}, "dielectric constant κ": {"bar": "missed, with an error in a change of 37% (45% among films), against a bar of 15% and 90% for predicting no change", "least_change_taken_as_resolved": "57%"}, "Tauc gap": {"bar": "missed, with an error in a change of 23%, against a bar of 9% and 39% for predicting no change", "least_change_taken_as_resolved": "26%"}, "mean bond length": {"bar": "missed, with an error in a change of 2.7% among films, against a bar of 2% and 22% for predicting no change", "least_change_taken_as_resolved": "4%"}, "mean coordination number": {"bar": "missed, with an error in a change of 13% (15% among films), against a bar of 10% and 69% for predicting no change", "least_change_taken_as_resolved": "17%"}}}, "caution": "Some of these results are doubtful; see the notes after them.", "atoms_in_the_cell": {"B": 20, "N": 14, "O": 47, "Si": 19}, "density_g_per_cm3": 2.184, "youngs_modulus_gpa": 71.492, "mean_coordination": 3.513, "mean_bond_length_angstrom": 1.541, "formation_energy_ev_per_atom": -2.304, "static_dielectric_constant": 4.233, "refractive_index": 1.566, "bulk_modulus_gpa": 42.887, "shear_modulus_gpa": 29.248, "electronic_dielectric_constant": 2.415, "hse06_gap_between_levels_at_gamma_ev": 6.068, "failures": [], "structure_from_the_learned_potential": {"cubic_cell_side_angstrom": 10.861, "positions_angstrom": {"B": [[10.704, 8.069, 5.564], [6.345, 8.575, 7.341], [1.292, 2.882, 1.542], [8.439, 9.275, 6.033], [7.834, 2.386, 10.665], [2.64, 5.881, 8.997], [0.47, 7.719, 1.467], [7.636, 5.21, 4.298], [1.711, 7.894, 5.195], [8.092, 0.847, 5.922], [3.706, 9.337, 9.705], [6.446, 9.292, 9.608], [0.567, 5.506, 5.167], [6.169, 10.38, 0.772], [10.801, 9.026, 10.081], [10.707, 1.481, 3.056], [1.564, 10.08, 8.602], [0.791, 1.282, 7.236], [4.95, 6.339, 7.883], [8.485, 7.82, 4.29]], "N": [[9.296, 8.253, 5.437], [8.047, 3.295, 0.891], [8.404, 6.389, 3.857], [3.024, 10.098, 8.658], [0.708, 6.894, 5.54], [7.917, 8.99, 3.533], [5.412, 7.495, 3.351], [10.373, 0.171, 3.713], [4.11, 0.77, 6.214], [9.712, 2.505, 2.934], [0.893, 9.09, 5.488], [7.155, 9.851, 10.701], [1.143, 1.841, 2.535], [7.513, 3.904, 3.517]], "O": [[5.695, 7.345, 7.392], [3.907, 5.661, 2.971], [7.08, 8.92, 8.493], [10.486, 7.471, 2.533], [9.095, 10.435, 1.52], [5.395, 9.97, 4.327], [2.941, 7.758, 4.648], [0.847, 0.261, 8.137], [5.196, 9.704, 7.053], [5.351, 3.256, 1.802], [5.154, 0.932, 8.66], [3.688, 1.257, 2.07], [4.404, 5.776, 5.486], [6.983, 5.292, 5.488], [3.747, 6.549, 8.507], [0.715, 2.57, 7.71], [9.62, 5.141, 1.73], [0.943, 8.989, 9.159], [1.004, 4.475, 5.918], [2.972, 8.852, 10.727], [5.291, 3.243, 5.653], [2.214, 10.785, 3.985], [5.06, 9.198, 9.709], [2.185, 6.286, 10.215], [0.202, 3.28, 0.797], [6.744, 0.769, 5.998], [7.728, 0.88, 3.386], [3.065, 3.148, 6.89], [0.815, 1.008, 5.902], [1.909, 4.928, 8.362], [8.656, 1.307, 10.461], [4.362, 6.892, 0.734], [7.147, 8.842, 6.177], [6.414, 5.544, 1.638], [5.627, 0.721, 0.461], [2.531, 3.456, 1.332], [6.748, 2.585, 9.847], [1.793, 7.415, 1.631], [4.125, 2.517, 10.489], [8.625, 2.04, 5.472], [8.86, 10.588, 6.197], [5.399, 5.039, 7.666], [5.807, 9.715, 1.875], [9.784, 9.901, 9.877], [3.163, 2.404, 4.32], [10.797, 8.225, 0.326], [10.857, 5.187, 3.969]], "Si": [[5.56, 4.779, 6.073], [6.807, 3.985, 1.91], [4.112, 6.718, 4.223], [4.198, 0.025, 7.748], [2.593, 1.308, 3.257], [5.481, 10.693, 5.72], [1.644, 3.817, 7.236], [9.864, 6.053, 3.012], [5.428, 1.692, 10.027], [8.312, 2.376, 3.89], [3.899, 2.396, 5.749], [9.64, 3.525, 1.558], [2.844, 7.335, 0.389], [6.18, 9.008, 3.273], [5.094, 6.37, 2.062], [3.949, 2.642, 1.246], [0.803, 10.635, 4.809], [8.685, 10.578, 10.829], [8.81, 10.489, 3.108]]}}, "structure_relaxed_by_dft": {"cubic_cell_side_angstrom": 10.888, "positions_angstrom": {"B": [[10.727, 8.086, 5.553], [6.379, 8.575, 7.362], [1.291, 2.896, 1.566], [8.473, 9.306, 6.039], [7.837, 2.401, 10.7], [2.651, 5.882, 9.01], [0.475, 7.746, 1.475], [7.666, 5.225, 4.307], [1.709, 7.908, 5.225], [8.122, 0.854, 5.94], [3.723, 9.346, 9.718], [6.466, 9.303, 9.634], [0.568, 5.516, 5.169], [6.184, 10.403, 0.77], [10.829, 9.074, 10.115], [10.728, 1.484, 3.066], [1.576, 10.103, 8.617], [0.794, 1.288, 7.237], [4.967, 6.348, 7.891], [8.498, 7.836, 4.294]], "N": [[9.319, 8.278, 5.433], [8.062, 3.314, 0.892], [8.421, 6.406, 3.855], [3.035, 10.104, 8.67], [0.702, 6.906, 5.544], [7.93, 9.014, 3.548], [5.418, 7.525, 3.367], [10.397, 0.164, 3.712], [4.139, 0.773, 6.234], [9.725, 2.501, 2.937], [0.889, 9.111, 5.497], [7.17, 9.88, 10.719], [1.145, 1.861, 2.568], [7.538, 3.921, 3.518]], "O": [[5.695, 7.364, 7.393], [3.918, 5.683, 2.991], [7.101, 8.91, 8.523], [10.519, 7.483, 2.539], [9.084, 10.484, 1.525], [5.429, 10.01, 4.346], [2.95, 7.766, 4.694], [0.883, 0.268, 8.137], [5.218, 9.731, 7.081], [5.366, 3.27, 1.813], [5.135, 0.942, 8.7], [3.689, 1.267, 2.075], [4.44, 5.786, 5.497], [7.021, 5.29, 5.507], [3.76, 6.543, 8.517], [0.714, 2.582, 7.708], [9.646, 5.147, 1.733], [0.936, 9.022, 9.179], [1.029, 4.487, 5.913], [2.982, 8.853, 10.736], [5.31, 3.251, 5.666], [2.218, 10.812, 3.99], [5.077, 9.22, 9.738], [2.209, 6.287, 10.237], [0.195, 3.267, 0.806], [6.773, 0.768, 6.031], [7.737, 0.885, 3.403], [3.073, 3.15, 6.902], [0.811, 1.011, 5.9], [1.913, 4.94, 8.367], [8.659, 1.321, 10.488], [4.369, 6.905, 0.749], [7.179, 8.873, 6.204], [6.42, 5.563, 1.648], [5.646, 0.723, 0.463], [2.534, 3.472, 1.36], [6.745, 2.6, 9.888], [1.799, 7.427, 1.63], [4.128, 2.529, 10.535], [8.644, 2.051, 5.48], [8.897, 10.622, 6.209], [5.434, 5.049, 7.68], [5.826, 9.735, 1.874], [9.812, 9.954, 9.916], [3.193, 2.401, 4.331], [10.834, 8.291, 0.348], [10.859, 5.194, 3.982]], "Si": [[5.594, 4.787, 6.087], [6.825, 4.004, 1.917], [4.124, 6.742, 4.247], [4.211, 0.022, 7.767], [2.599, 1.314, 3.271], [5.509, 10.72, 5.748], [1.651, 3.826, 7.24], [9.88, 6.068, 3.013], [5.428, 1.701, 10.064], [8.324, 2.383, 3.897], [3.92, 2.399, 5.767], [9.659, 3.53, 1.564], [2.852, 7.344, 0.39], [6.193, 9.04, 3.282], [5.104, 6.394, 2.08], [3.954, 2.662, 1.265], [0.801, 10.656, 4.814], [8.693, 10.62, 10.856], [8.822, 10.518, 3.119]]}}, "notes_on_the_results": {"known_limit": "Over the 6 cells of amorphous B₅₀Si₅₀ oxynitride with 23% N, 10 of the 116 B atoms have only two neighbours. The learned potential's fast quench often leaves such atoms, so boron's coordination here, and the properties that depend on it, needn't be a real glass's."}, "run_times": ["melt and quench on the learned potential PET-MAD-S 1.6 (with VASP's single points, to correct its pressure), 6 runs (98 to 103 atoms): 5,808 to 8,683 s each on 4 vCPUs (AMD EPYC).", "r²SCAN+rVV10 relaxation in VASP, 6 runs (98 to 103 atoms): 261 to 765 s each on 16 vCPUs (AMD EPYC, Intel Xeon).", "r²SCAN response to a field in VASP, 4 runs (98 to 100 atoms): 813 to 1,705 s each on 16 vCPUs (AMD EPYC).", "r²SCAN response to a field in VASP (again, by damped steps, as the Born charges had missed their sum rule), 2 runs (98 to 100 atoms): 809 to 1,367 s each on 16 vCPUs (AMD EPYC, Intel Xeon).", "r²SCAN+rVV10 force constants in VASP, 4 runs (98 to 100 atoms): 458 to 718 s each on 16 vCPUs (AMD EPYC, Intel Xeon).", "r²SCAN+rVV10 elastic constants in VASP, 6 runs (98 to 103 atoms): 692 to 1,135 s each on 16 vCPUs (AMD EPYC, Intel Xeon).", "HSE06 levels in VASP, 4 runs (98 to 100 atoms): 89 to 145 s each on 16 vCPUs (AMD EPYC).", "r²SCAN optical spectrum in VASP, 4 runs (98 to 100 atoms): 376 to 505 s each on 16 vCPUs (AMD EPYC, Intel Xeon)."]}